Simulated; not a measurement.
{"series": "The ions of Sc(OH)X2, in the gas", "what_changes": "the ligand X", "about": "These values are gathered from the members' own records, and the series may have further members that aren't given here. A pair of members is compared in the methods that have both. The methods disagree on it if two put it in opposite orders, each by more than any stated margin, and it's otherwise too close to tell if one is within that margin. Signs are counted likewise. A percentage is null where the mean size is within the margin. Agreement between methods doesn't show that they're right.", "quantities": [{"quantity": "the vertical ionisation energy, in eV", "methods_and_checks": ["Single points in PySCF, in a triple-zeta basis with diffuse functions (quadruple zeta for CCSD(T)), on ωB97X-D3(BJ) structures, with a shared spin–orbit shift and, unless the value is vertical, zero-point energy. A member may never have been made. The check that follows covers only the members that are marked as within it. On 24 measured vertical ionisation energies of transition metals' compounds (d⁰ and d¹⁰ halides and oxides, metallocenes and two carbonyls), ωB97M-V is off by a mean of 0.22 eV (2.3%), which passes the limit of 5% that was set beforehand, as do its trends."], "members": [{"member": "ScH2(OH) (X = H)", "ωB97M-V": 9.69, "PBE0-D3(BJ)": 9.36, "r²SCAN-D4": 9.17, "B2GP-PLYP-D3(BJ)": 9.56, "CCSD(T)": 9.72}, {"member": "ScMe2(OH) (X = Me)", "ωB97M-V": 8.85, "PBE0-D3(BJ)": 8.5, "r²SCAN-D4": 8.26, "B2GP-PLYP-D3(BJ)": 8.7, "CCSD(T)": 8.88}, {"member": "ScEt2(OH) (X = Et)", "note": "ScEt2(OH) has 2 further Sc–C contacts at a bonding distance (2.58 Å) and 2 further Sc–H contacts at a bonding distance (2.21 Å).", "ωB97M-V": 8.07, "PBE0-D3(BJ)": 7.74, "r²SCAN-D4": 7.56, "B2GP-PLYP-D3(BJ)": 7.9, "CCSD(T)": 8.04}, {"member": "ScI2(OH) (X = I)", "ωB97M-V": 9.45, "PBE0-D3(BJ)": 9.11, "r²SCAN-D4": 8.97, "B2GP-PLYP-D3(BJ)": 9.3, "CCSD(T)": 9.46}, {"member": "Sc(NMe2)2(OH) (X = NMe2, dimethylamido)", "ωB97M-V": 7.73, "PBE0-D3(BJ)": 7.32, "r²SCAN-D4": 7.07, "B2GP-PLYP-D3(BJ)": 7.73, "CCSD(T)": 7.82}, {"member": "Sc(NEtMe)2(OH) (X = NEtMe, ethylmethylamido)", "ωB97M-V": 7.6, "PBE0-D3(BJ)": 7.2, "r²SCAN-D4": 6.97, "B2GP-PLYP-D3(BJ)": 7.6}, {"member": "Sc(OH)(OEt)2 (X = OEt, ethoxo)", "ωB97M-V": 9.59, "PBE0-D3(BJ)": 9.05, "r²SCAN-D4": 8.65, "B2GP-PLYP-D3(BJ)": 9.71, "CCSD(T)": 9.65}, {"member": "Sc(OH)(OiPr)2 (X = OiPr, isopropoxo)", "ωB97M-V": 9.45, "PBE0-D3(BJ)": 8.9, "r²SCAN-D4": 8.5, "B2GP-PLYP-D3(BJ)": 9.59}], "agreement": {"margin": 0.05, "all methods": {"on_each_member's_sign": {"agree": 8, "disagree": 0}, "on_each_pair's_order": {"agree": 24, "disagree": 3, "too_close_to_tell": 1}}, "PBE0-D3(BJ) against ωB97M-V": {"on_each_member's_sign": {"agree": 8, "disagree": 0}, "on_each_pair's_order": {"agree": 26, "disagree": 1, "too_close_to_tell": 1}, "mean_difference": -0.406, "mean_absolute_difference_as_percent_of_the_mean_size": 4.6, "mean_absolute_difference_in_changes_between_members_as_percent_of_their_mean_size": 9.9}, "r²SCAN-D4 against ωB97M-V": {"on_each_member's_sign": {"agree": 8, "disagree": 0}, "on_each_pair's_order": {"agree": 26, "disagree": 1, "too_close_to_tell": 1}, "mean_difference": -0.66, "mean_absolute_difference_as_percent_of_the_mean_size": 7.5, "mean_absolute_difference_in_changes_between_members_as_percent_of_their_mean_size": 20.6}, "B2GP-PLYP-D3(BJ) against ωB97M-V": {"on_each_member's_sign": {"agree": 8, "disagree": 0}, "on_each_pair's_order": {"agree": 25, "disagree": 1, "too_close_to_tell": 2}, "mean_difference": -0.0425, "mean_absolute_difference_as_percent_of_the_mean_size": 1.2, "mean_absolute_difference_in_changes_between_members_as_percent_of_their_mean_size": 14.3}, "CCSD(T) against ωB97M-V": {"on_each_member's_sign": {"agree": 6, "disagree": 0}, "on_each_pair's_order": {"agree": 15, "disagree": 0}, "mean_difference": 0.0317, "mean_absolute_difference_as_percent_of_the_mean_size": 0.5, "mean_absolute_difference_in_changes_between_members_as_percent_of_their_mean_size": 5.0}}}, {"quantity": "the adiabatic ionisation energy, in eV", "methods_and_checks": ["Single points in PySCF, in a triple-zeta basis with diffuse functions (quadruple zeta for CCSD(T)), on ωB97X-D3(BJ) structures, with a shared spin–orbit shift and, unless the value is vertical, zero-point energy. A member may never have been made. Each ion has the lowest form that any start reached. Other isomers weren't searched for, and may lie lower. The check that follows covers only the members that are marked as within it. On 23 measured adiabatic ionisation energies of transition metals' compounds (small oxides, carbonyls, Cp compounds and three monofluorides), ωB97M-V is off by a mean of 0.22 eV (2.9%), which passes the limit of 5% that was set beforehand, as do its trends."], "members": [{"member": "ScH2(OH) (X = H)", "note": "ScH2(OH)⁺ has 1 new H–H contact at a bonding distance (0.77 Å). So this value isn't comparable with an intact ion's.", "ωB97M-V": 7.16, "PBE0-D3(BJ)": 7.05, "r²SCAN-D4": 7.02, "B2GP-PLYP-D3(BJ)": 7.23, "CCSD(T)": 7.42}, {"member": "ScMe2(OH) (X = Me)", "ωB97M-V": 8.16, "PBE0-D3(BJ)": 7.99, "r²SCAN-D4": 7.81, "B2GP-PLYP-D3(BJ)": 8.08, "CCSD(T)": 8.21}, {"member": "ScEt2(OH) (X = Et)", "note": "ScEt2(OH) has 2 further Sc–C contacts at a bonding distance (2.58 Å) and 2 further Sc–H contacts at a bonding distance (2.21 Å).", "ωB97M-V": 7.31, "PBE0-D3(BJ)": 7.15, "r²SCAN-D4": 7.03, "B2GP-PLYP-D3(BJ)": 7.24, "CCSD(T)": 7.35}, {"member": "ScI2(OH) (X = I)", "note": "ScI2(OH)⁺ has 1 new I–I contact at a bonding distance (3.20 Å). So this value isn't comparable with an intact ion's.", "ωB97M-V": 8.92, "PBE0-D3(BJ)": 8.76, "r²SCAN-D4": 8.75, "B2GP-PLYP-D3(BJ)": 8.88, "CCSD(T)": 9.03}, {"member": "Sc(NMe2)2(OH) (X = NMe2, dimethylamido)", "ωB97M-V": 7.15, "PBE0-D3(BJ)": 7.03, "r²SCAN-D4": 6.93, "B2GP-PLYP-D3(BJ)": 7.17, "CCSD(T)": 7.27}, {"member": "Sc(NEtMe)2(OH) (X = NEtMe, ethylmethylamido)", "note": "Sc(NEtMe)2(OH)⁺ has 1 new Sc–C contact at a bonding distance (2.63 Å). So this value isn't comparable with an intact ion's.", "ωB97M-V": 6.82, "PBE0-D3(BJ)": 6.67, "r²SCAN-D4": 6.55, "B2GP-PLYP-D3(BJ)": 6.81}, {"member": "Sc(OH)(OEt)2 (X = OEt, ethoxo)", "ωB97M-V": 8.81, "PBE0-D3(BJ)": 8.63, "r²SCAN-D4": 8.47, "B2GP-PLYP-D3(BJ)": 8.94, "CCSD(T)": 9.02}, {"member": "Sc(OH)(OiPr)2 (X = OiPr, isopropoxo)", "ωB97M-V": 8.73, "PBE0-D3(BJ)": 8.54, "r²SCAN-D4": 8.39, "B2GP-PLYP-D3(BJ)": 8.83}], "agreement": {"margin": 0.05, "all methods": {"on_each_member's_sign": {"agree": 8, "disagree": 0}, "on_each_pair's_order": {"agree": 24, "disagree": 2, "too_close_to_tell": 2}}, "PBE0-D3(BJ) against ωB97M-V": {"on_each_member's_sign": {"agree": 8, "disagree": 0}, "on_each_pair's_order": {"agree": 27, "disagree": 0, "too_close_to_tell": 1}, "mean_difference": -0.155, "mean_absolute_difference_as_percent_of_the_mean_size": 2.0, "mean_absolute_difference_in_changes_between_members_as_percent_of_their_mean_size": 3.2}, "r²SCAN-D4 against ωB97M-V": {"on_each_member's_sign": {"agree": 8, "disagree": 0}, "on_each_pair's_order": {"agree": 26, "disagree": 0, "too_close_to_tell": 2}, "mean_difference": -0.264, "mean_absolute_difference_as_percent_of_the_mean_size": 3.3, "mean_absolute_difference_in_changes_between_members_as_percent_of_their_mean_size": 9.4}, "B2GP-PLYP-D3(BJ) against ωB97M-V": {"on_each_member's_sign": {"agree": 8, "disagree": 0}, "on_each_pair's_order": {"agree": 24, "disagree": 1, "too_close_to_tell": 3}, "mean_difference": 0.015, "mean_absolute_difference_as_percent_of_the_mean_size": 0.8, "mean_absolute_difference_in_changes_between_members_as_percent_of_their_mean_size": 9.4}, "CCSD(T) against ωB97M-V": {"on_each_member's_sign": {"agree": 6, "disagree": 0}, "on_each_pair's_order": {"agree": 12, "disagree": 1, "too_close_to_tell": 2}, "mean_difference": 0.132, "mean_absolute_difference_as_percent_of_the_mean_size": 1.7, "mean_absolute_difference_in_changes_between_members_as_percent_of_their_mean_size": 10.9}}}, {"quantity": "the adiabatic electron affinity, in eV", "methods_and_checks": ["Single points in PySCF, in a triple-zeta basis with diffuse functions (quadruple zeta for CCSD(T)), on ωB97X-D3(BJ) structures, with a shared spin–orbit shift and, unless the value is vertical, zero-point energy. A member may never have been made. Each ion has the lowest form that any start reached. Other isomers weren't searched for, and may lie lower. The check that follows covers only the members that are marked as within it. On 36 measured adiabatic electron affinities of transition metals' compounds (mostly oxides and carbonyls, with only two halides), ωB97M-V is off by a mean of 0.20 eV (9.8%), which passes the limit of 12% that was set beforehand, as do its trends."], "members": [{"member": "ScH2(OH) (X = H)", "ωB97M-V": 0.52, "PBE0-D3(BJ)": 0.68, "r²SCAN-D4": 0.76, "B2GP-PLYP-D3(BJ)": 0.55, "CCSD(T)": 0.55}, {"member": "ScMe2(OH) (X = Me)", "ωB97M-V": 0.4, "PBE0-D3(BJ)": 0.57, "r²SCAN-D4": 0.64, "B2GP-PLYP-D3(BJ)": 0.5, "CCSD(T)": 0.54}, {"member": "ScEt2(OH) (X = Et)", "note": "ScEt2(OH) has 2 further Sc–C contacts at a bonding distance (2.58 Å) and 2 further Sc–H contacts at a bonding distance (2.21 Å). ScEt2(OH)⁻ has 2 stretched or broken Sc–H bonds (3.33, 3.43 Å). So this value isn't comparable with an intact ion's.", "ωB97M-V": 0.24, "PBE0-D3(BJ)": 0.39, "r²SCAN-D4": 0.37, "B2GP-PLYP-D3(BJ)": 0.34, "CCSD(T)": 0.4}, {"member": "ScI2(OH) (X = I)", "ωB97M-V": 1.66, "PBE0-D3(BJ)": 1.58, "r²SCAN-D4": 1.57, "B2GP-PLYP-D3(BJ)": 1.46, "CCSD(T)": 1.48}, {"member": "Sc(NMe2)2(OH) (X = NMe2, dimethylamido)", "ωB97M-V": 0.13, "PBE0-D3(BJ)": 0.3, "r²SCAN-D4": 0.36, "B2GP-PLYP-D3(BJ)": 0.2, "CCSD(T)": 0.28}, {"member": "Sc(NEtMe)2(OH) (X = NEtMe, ethylmethylamido)", "ωB97M-V": 0.16, "PBE0-D3(BJ)": 0.32, "r²SCAN-D4": 0.39, "B2GP-PLYP-D3(BJ)": 0.22}, {"member": "Sc(OH)(OEt)2 (X = OEt, ethoxo)", "ωB97M-V": 0.18, "PBE0-D3(BJ)": 0.34, "r²SCAN-D4": 0.39, "B2GP-PLYP-D3(BJ)": 0.22, "CCSD(T)": 0.28}, {"member": "Sc(OH)(OiPr)2 (X = OiPr, isopropoxo)", "ωB97M-V": 0.2, "PBE0-D3(BJ)": 0.35, "r²SCAN-D4": 0.42, "B2GP-PLYP-D3(BJ)": 0.24}], "agreement": {"margin": 0.05, "all methods": {"on_each_member's_sign": {"agree": 8, "disagree": 0}, "on_each_pair's_order": {"agree": 17, "disagree": 0, "too_close_to_tell": 11}}, "PBE0-D3(BJ) against ωB97M-V": {"on_each_member's_sign": {"agree": 8, "disagree": 0}, "on_each_pair's_order": {"agree": 20, "disagree": 0, "too_close_to_tell": 8}, "mean_difference": 0.13, "mean_absolute_difference_as_percent_of_the_mean_size": 34.4, "mean_absolute_difference_in_changes_between_members_as_percent_of_their_mean_size": 14.2}, "r²SCAN-D4 against ωB97M-V": {"on_each_member's_sign": {"agree": 8, "disagree": 0}, "on_each_pair's_order": {"agree": 19, "disagree": 0, "too_close_to_tell": 9}, "mean_difference": 0.176, "mean_absolute_difference_as_percent_of_the_mean_size": 45.6, "mean_absolute_difference_in_changes_between_members_as_percent_of_their_mean_size": 22.2}, "B2GP-PLYP-D3(BJ) against ωB97M-V": {"on_each_member's_sign": {"agree": 8, "disagree": 0}, "on_each_pair's_order": {"agree": 20, "disagree": 0, "too_close_to_tell": 8}, "mean_difference": 0.03, "mean_absolute_difference_as_percent_of_the_mean_size": 18.3, "mean_absolute_difference_in_changes_between_members_as_percent_of_their_mean_size": 19.4}, "CCSD(T) against ωB97M-V": {"on_each_member's_sign": {"agree": 6, "disagree": 0}, "on_each_pair's_order": {"agree": 13, "disagree": 0, "too_close_to_tell": 2}, "mean_difference": 0.0667, "mean_absolute_difference_as_percent_of_the_mean_size": 24.3, "mean_absolute_difference_in_changes_between_members_as_percent_of_their_mean_size": 23.8}}}, {"quantity": "the peak of the total cross section for ionisation by electrons, in Å²", "methods_and_checks": ["The binary-encounter-Bethe (BEB) model, on PySCF's Hartree–Fock orbitals with its threshold moved to DFT's ionisation energy, or on G₀W₀'s levels from ωB97X-D3(BJ). Both have core potentials beyond Ne. On 1 measured peak cross section of a transition metal's compound, BEB on Hartree–Fock's levels is off by 0.30 Å² (2.0%), but that is too few to judge."], "members": [{"member": "ScH2(OH) (X = H)", "BEB on Hartree–Fock's levels": 6.54, "BEB on G₀W₀'s levels": 7.14}, {"member": "ScMe2(OH) (X = Me)", "BEB on Hartree–Fock's levels": 11.9, "BEB on G₀W₀'s levels": 13.3}, {"member": "ScEt2(OH) (X = Et)", "note": "ScEt2(OH) has 2 further Sc–C contacts at a bonding distance (2.58 Å) and 2 further Sc–H contacts at a bonding distance (2.21 Å).", "BEB on Hartree–Fock's levels": 16.9, "BEB on G₀W₀'s levels": 19.1}, {"member": "ScI2(OH) (X = I)", "BEB on Hartree–Fock's levels": 15.5, "BEB on G₀W₀'s levels": 16.9}, {"member": "Sc(NMe2)2(OH) (X = NMe2, dimethylamido)", "BEB on Hartree–Fock's levels": 21.1, "BEB on G₀W₀'s levels": 24.1}, {"member": "Sc(NEtMe)2(OH) (X = NEtMe, ethylmethylamido)", "BEB on Hartree–Fock's levels": 26.2, "BEB on G₀W₀'s levels": 29.9}, {"member": "Sc(OH)(OEt)2 (X = OEt, ethoxo)", "BEB on Hartree–Fock's levels": 18.8, "BEB on G₀W₀'s levels": 21.7}, {"member": "Sc(OH)(OiPr)2 (X = OiPr, isopropoxo)", "BEB on Hartree–Fock's levels": 23.8, "BEB on G₀W₀'s levels": 27.4}], "agreement": {"BEB on G₀W₀'s levels against BEB on Hartree–Fock's levels": {"on_each_member's_sign": {"agree": 8, "disagree": 0}, "on_each_pair's_order": {"agree": 28, "disagree": 0}, "mean_difference": 2.35, "mean_absolute_difference_as_percent_of_the_mean_size": 13.4, "mean_absolute_difference_in_changes_between_members_as_percent_of_their_mean_size": 17.7}}}, {"quantity": "the mean static electronic polarisability, in Å³", "methods_and_checks": ["ωB97M-V without its VV10 term, in PySCF, with all electrons in x2c-TZVPPall and diffuse functions. The polarisability is the electronic part alone, from the dipole in small static fields. The check that follows covers only the members that are marked as within it. On 16 measured polarisabilities (of hydrides, halides, three metallocenes and OsO4), ωB97M-V is off by a mean of 0.31 Å³ (3.6%), which passes the limit of 6% that was set beforehand, as do its trends."], "members": [{"member": "ScH2(OH) (X = H)", "ωB97M-V": 6.91}, {"member": "ScMe2(OH) (X = Me)", "ωB97M-V": 10.1}, {"member": "ScEt2(OH) (X = Et)", "note": "ScEt2(OH) has 2 further Sc–C contacts at a bonding distance (2.58 Å) and 2 further Sc–H contacts at a bonding distance (2.21 Å).", "ωB97M-V": 13.7}, {"member": "ScI2(OH) (X = I)", "ωB97M-V": 16.4}, {"member": "Sc(NMe2)2(OH) (X = NMe2, dimethylamido)", "ωB97M-V": 16.8}, {"member": "Sc(NEtMe)2(OH) (X = NEtMe, ethylmethylamido)", "ωB97M-V": 20.3}, {"member": "Sc(OH)(OEt)2 (X = OEt, ethoxo)", "ωB97M-V": 14.7}, {"member": "Sc(OH)(OiPr)2 (X = OiPr, isopropoxo)", "ωB97M-V": 18.4}]}]}